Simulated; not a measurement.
{"formula": "SmIr2Si2", "space_group": "P4/nmm", "property": "Mössbauer parameters", "of": {"nucleus": "193Ir"}, "method": {"name": "r²SCAN", "program": "our DFT code", "known_error": "These runs use's own PAW data, which differ from the ground state's."}, "notes": ["Spin–orbit coupling is left out, which can move the gradients at and beside Ir. In our tests it moved some heavy elements' by next to nothing, and Bi's in Bi₂Se₃ by over half.", "The remaining notes are on the crystal's structure and ground state.", "A real form can lie above another if it is made at high pressure or temperature. DFT can also misrank two forms, as r²SCAN puts rutile above anatase, and hcp Co above bcc.", "Sm is calculated as trivalent, with its 4f electrons held in the core, so their moment and levels are left out. Its PAW file is pslibrary's, regenerated with an added f projector that was set by agreement with VASP.", "The ground state's values with spin–orbit coupling are our DFT code's without it, plus the changes that VASP finds in r²SCAN, since our DFT code can't add it with our PAW files that hold 4f electrons in the core."], "caution": "Some of these results are doubtful; see the notes after them.", "structure": {"origin_choice": 2, "cell": {"a": 4.145, "c": 9.829}, "sites": [["Sm", "2c", 0.25, 0.25, 0.255], ["Ir", "2a", 0.75, 0.25, 0], ["Ir", "2c", 0.25, 0.25, 0.6274], ["Si", "2b", 0.75, 0.25, 0.5], ["Si", "2c", 0.25, 0.25, 0.8704]], "relaxed_in": "r²SCAN", "starting_structure": "a calculated one from the Materials Project"}, "values": {"sites": {"Ir1": {"isomer_shift_mm_per_s": 0.01, "quadrupole_splitting_mm_per_s": 1.7, "Vzz_1e21_V_per_m2": 11.0, "asymmetry": 0, "Vzz_axis": "along c"}, "Ir2": {"isomer_shift_mm_per_s": 1.35, "quadrupole_splitting_mm_per_s": -0.25}}, "mean_isomer_shift_mm_per_s": 0.68}, "ground_state": {"method": "r²SCAN", "program": "our DFT code", "energy_above_hull_meV_per_atom": 27, "magnetic_order_without_4f_moments": "none"}, "notes_on_the_results": {"notes": ["The parameters are for atoms at rest. Velocities are for the γ ray of 73 keV. The splitting has the sign of eQVzz, for the ground level's tabulated quadrupole moment Q of +751 mb (Stone, IAEA, INDC(NDS)-0833, 2021). A site's number counts its element's sites in the structure's order.", "At Ir2, a coarser mesh of k-points changes the quadrupole splitting by 0.07 mm/s.", "So its gradient, in 10²¹ V/m², isn't given as a value: Vzz = −1.62 along c (towards a neighbouring Si) and η = 0.", "By Löwdin's projections in our DFT code, Ir1's d orbitals hold 8.10 electrons, and dxy + dx²−y² − (dxz + dyz)/2 − dz² is −0.21, with z along the axis of Vzz; Ir2's d orbitals hold 8.14 electrons, and dxy + dx²−y² − (dxz + dyz)/2 − dz² is −0.02, with z along the axis of Vzz. These counts move charge from anions to cations, so they compare only between sites with like neighbours, and to about 0.03 electron. A positive imbalance makes Vzz more positive, but uneven p orbitals, which aren't counted, often outweigh it.", "The isomer shift is against Ir metal, from the density at the nucleus by a straight line that is fitted to the measured shifts of 7 sites. So few sites make the known error itself unsure, and five of them are complex ions, which we calculated in salts of our own choice. Any hyperfine field from the 4f moments of Sm is left out.", "The remaining notes are on the crystal's structure and ground state.", "The crystal lies 27 meV per atom above another structure of this formula, one from the Materials Project in space group I4/mmm."]}, "run_times": {"this_property": ["Our DFT code, r²SCAN single point with electric field gradients (10 atoms, 2,352 k-points): 1.7 min on 4 vCPUs (Intel Xeon).", "Our DFT code, r²SCAN single point with electric field gradients on a coarser k-mesh as a check (10 atoms, 1,152 k-points): 26 s on 4 vCPUs (Intel Xeon).", "Our DFT code, r²SCAN single point (10 atoms, 576 k-points): 22 s on 4 vCPUs (AMD EPYC).", "Together these used 10 vCPU-minutes."]}}